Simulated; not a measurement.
{"film": "amorphous In–Ga oxide (In:Ga = 1:1)", "defect": "one added H", "method": "Plane-wave PAW DFT in VASP 6.6.1, with the potentials In_d, Ga_d_GW, Zn, O and H, at 450 eV, in a periodic amorphous cell of about 72 metal atoms, made self-consistent at the one k-point (¼, ¼, ¼). Each run begins with a rough one in PBEsol, which in a charged cell gives a BRMIX warning, as it starts from neutral atoms. Every run is a single point at a structure that r²SCAN relaxed in our DFT code, in a cell that a learned potential had quenched. A defect's structure is a minimum from a search about one site. It needn't be the lowest there, nor its charge the stable one. The cell has one defect for about 100 O, and a uniform background cancels any charge. Its O are matched to the perfect film's by the least movement, which also names any vacant site, and a distance from the defect is from the nearest of that site and its H. r²SCAN and LAK are meta-GGAs, and HSE06 is a screened hybrid. A shift is a core electron's binding energy, as XPS sees it, less its element's mean in the perfect cell. An initial-state shift has no hole, and is that of the depth of r²SCAN's 1s level, for the metals too. A shift with the hole comes from the cost in total energy of taking an electron from one atom's O 1s, In 3d, Ga 2p or Zn 2p shell and out of the cell, while the valence electrons relax, without spin, and the atoms and the other core electrons are held. That cost less the 1s level's depth is set against its mean over eight O, or two atoms of that metal, drawn at random from the perfect cell, and the difference is added to the initial-state shift. A defect's cell is aligned with the perfect one on the levels of the half of the atoms that lie furthest from the defect. The atoms described are any hydroxyl's O, the nearest metal to any H on metal and, where electrons are trapped, the nearby metal or pair of metals whose spheres gain most s electrons in r²SCAN. Beside an H, those must also match the metals that hold the electrons in our DFT code. If that leaves no O or no metal, the most changed one is added, which is that within 4 Å whose 1s level the defect moves most, up or down. In, Ga and Zn count as bonded to O within 2.65, 2.35 and 2.5 Å, and to H within 2.45, 2.2 and 2.25, and H to O within 1.3.", "film's_making": "The film is modelled by 8 cubic, periodic and stoichiometric cells of 180 atoms, with no surface and no hydrogen of their own. A learned potential cooled each from a melt, at 10 K/ps from 1,900 to 700 K, at no pressure. r²SCAN relaxed the cells to zero pressure, though a cube keeps a shear stress of about 1 GPa, and aged them: it put a vacancy (neutral, and +2) or a proton at each O, or a hydride beside each metal atom, relaxed, undid that and relaxed again, and kept any form that was over 0.04 eV lower with no O–O or metal–metal bond. A wider search can still find lower ones. A sputtered or ALD film isn't made so, and its structure may differ.", "known_errors": "An initial-state shift can have the wrong sign beside a defect: in our first 450 or so defects, r²SCAN's hole added 0.4 to 1.0 eV at a hydroxyl, and took 0.3 to 1.0 eV from a metal with trapped electrons, 0.2 ± 0.1 from a hydride's metal and 0.1 ± 0.2 from an O beside a vacancy. Beside a charged defect that was alone, with no free carriers, the shifts would be roughly 0.2 eV higher for each positive charge and lower for each negative one, which can be 100% of them, and that isn't added. The few drawn atoms leave the zero of the shifts with a hole unsure by about 0.04 eV, or 8% of a shift of 0.5 eV. In five defects' cells, a cutoff of 600 eV or four k-points moved r²SCAN's shifts by at most 0.01 eV, or 2% of their mean size. Between gases, such shifts were within about 5% of those of PySCF with all electrons, though each metal had only two or three gases. No larger cell was tried, and no second code has repeated a film.", "lab_check": "Against hydroxyls' measured O 1s shifts in eight crystalline hydroxides and oxyhydroxides, r²SCAN's were 14% (0.16 eV) off on average, mostly too small, which passes our bar of 25%. LAK's and HSE06's were 12% off. In amorphous InGaZnO₄, ZnGa₂O₄ and ZnAl₂O₄, seven separations of O 1s from a metal's line, less the same in that metal's own oxide, were 92% (0.23 eV) off in r²SCAN, which misses that bar, though the sources themselves scatter by 0.1 to 0.3 eV. The shifts of metal–metal bonds in GaSe and InSe had the right sign and were 33% too small, but are too few for a test. No shift at a vacancy or a hydride was checked.", "series": "XPS shifts: added H atoms in amorphous In–Ga oxide (In:Ga = 1:1)", "cell": {"name": "cell 6, site 79", "atoms_with_no_defect": "In36 Ga36 O108", "side_Å": 13.23, "film's_density_g/cm³": 6.02}, "charge": "+1", "hydrogen_is": "a hydroxyl", "atoms_within_4_Å_of_the_defect_or_described_below,_by_their_numbers_in_this_cell,_xyz_in_Å": "H 180: 0.00 0.00 0.00; O 169: -0.31 0.92 -0.20; O 151: 0.49 -1.43 0.52; Ga 46: -0.86 1.49 1.50; Ga 62: 2.18 -1.11 -0.14; O 79: 2.24 0.37 -1.48; In 35: -0.59 -2.47 -0.99; In 29: 0.52 1.86 -1.96; O 118: 2.86 0.21 1.05; O 93: -2.16 0.46 2.17; O 129: -3.07 -0.35 -0.62; O 117: 1.39 -2.16 -1.98; O 133: 0.49 1.70 2.78; Ga 67: -2.40 0.46 -2.21; O 112: -1.51 -1.45 -2.55; O 154: -0.95 1.14 -3.26; In 13: 0.41 -2.98 2.08; Ga 48: -3.46 -0.35 1.17; O 175: -1.11 3.26 1.36; In 34: 2.19 0.51 2.99; O 106: -1.22 -3.56 0.66; O 119: 1.67 -1.57 3.21; O 125: -2.68 2.34 -1.74; O 123: 0.02 3.77 -1.25", "about_this_form": ["The film doesn't go back once this defect is undone, so its changes include a lasting rearrangement."], "atoms": [{"line": "O 1s of atom 169", "is": "a hydroxyl's O", "neighbours_(and_how_many_O_each_metal_has)": "Ga at 1.87 Å (4 O), In at 2.16 Å (5 O); H at 0.996 Å", "from_the_defect_Å": 1.0, "in_the_perfect_film": "Ga at 1.90 Å (4 O), In at 2.11 Å (5 O), In at 2.22 Å (6 O), Ga at 2.34 Å (6 O)", "moved_from_there_Å": 0.6, "initial-state_shift_in_r²SCAN_eV": 0.78, "of_which_the_change_from_the_perfect_film_eV": 0.63, "shift_with_the_hole_eV": {"r²SCAN": 1.36, "LAK": 1.46, "HSE06": 1.37}}, {"line": "In 3d of atom 35", "is": "the most changed metal within 4 Å", "neighbours": "O at 2.08, 2.08, 2.13, 2.19 and 2.23 Å; nearest metal Ga at 3.00 Å", "from_the_defect_Å": 2.73, "in_the_perfect_film": "O at 2.05, 2.09, 2.12, 2.22, 2.43 and 2.44 Å; nearest metal Ga at 3.00 Å", "moved_from_there_Å": 1.01, "initial-state_shift_in_r²SCAN_eV": 0.5, "of_which_the_change_from_the_perfect_film_eV": 0.28, "shift_with_the_hole_eV": {"r²SCAN": 0.42, "LAK": 0.42, "HSE06": 0.43}}], "other_atoms_within_4_Å": {"columns": "the atom (and its neighbours), its distance from the defect in Å, its initial-state shift in r²SCAN, and the change in that from the perfect film, in eV", "rows": ["O 151 (In2Ga) 1.60 0.26 0.42", "Ga 46 (4 O) 2.28 -0.10 -0.04", "Ga 62 (5 O) 2.45 0.18 0.13", "O 79 (In3Ga) 2.71 0.82 0.07", "In 29 (5 O) 2.75 0.29 0.11", "O 118 (In2Ga) 3.05 -0.10 0.03", "O 93 (Ga3) 3.10 -0.09 0.10", "O 129 (InGa2, was In2Ga2) 3.15 -0.35 -0.25", "O 117 (In2Ga2) 3.25 0.20 -0.11", "O 133 (In3Ga, was In2Ga) 3.29 0.39 0.18", "Ga 67 (5 O, was 6 O) 3.30 0.17 -0.21", "O 112 (In2Ga2) 3.30 0.69 0.10", "O 154 (InGa2, was InGa3) 3.58 -0.31 -0.07", "In 13 (6 O, was 5 O) 3.65 0.23 0.27", "Ga 48 (4 O) 3.67 -0.24 -0.09", "O 175 (InGa2) 3.70 -0.27 0.19", "In 34 (5 O) 3.74 -0.01 0.01", "O 106 (In4, was In3) 3.82 0.08 0.51", "O 119 (In3Ga) 3.94 0.55 0.12", "O 125 (InGa2) 3.96 0.04 0.01", "O 123 (InGa2) 3.97 -0.06 0.20"]}, "initial-state_shifts_in_r²SCAN_of_the_cell's_107_O_other_than_a_hydroxyl's": {"mean_change_from_the_perfect_film_of_the_14_within_4_Å_eV": 0.11, "greatest_eV": {"here": 1.17, "at_the_same_sites_in_the_perfect_film": 1.14}, "number_over_+0.8_eV": {"here": 2, "at_the_same_sites_in_the_perfect_film": 1}}, "rough_addition_to_the_shifts_beside_the_defect_if_it_were_alone,_with_no_background_or_free_carriers,_as_a_point_charge_in_the_film's_calculated_static_permittivity_eV": 0.2, "mean_seconds_for_one_hole_on_16_vCPUs,_with_the_last_two_starting_from_r²SCAN's_orbitals": {"the start in PBEsol": 236, "r²SCAN": 386, "LAK": 676, "HSE06": 2874}, "run_times": ["r²SCAN ground state, with core levels and field gradients, in VASP, 2 runs (180 to 181 atoms): 664 to 932 s each on 16 vCPUs (AMD EPYC).", "single points with a core hole in r²SCAN, then LAK, then HSE06, in VASP, 2 runs (181 atoms): 2,537 to 5,810 s each on 16 vCPUs (AMD EPYC, Intel Xeon).", "LAK ground state, with core levels and field gradients, in VASP (181 atoms): 619 s on 16 vCPUs (Intel Xeon).", "HSE06 ground state, with core levels and field gradients, in VASP (181 atoms): 2,344 s on 16 vCPUs (AMD EPYC)."]}